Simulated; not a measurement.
{"formula": "HfFeB3", "space_group": "Cmcm", "property": "magnetocrystalline anisotropy and orbital moments", "method": {"name": "r²SCAN with spin–orbit coupling, in the projected form, by second variation, summed by tetrahedra", "program": "dft", "known_error": "On 20 ferromagnetic metals in our tests, given their measured structures and orders, it had the measured easy direction for 16 and the anisotropy constant within a factor of two for 10, but another order can reverse its sign. r²SCAN has no unique form for spins that can tilt. On 60 random magnets with small cells, in the DFT code but with smearing, older PAW data and coarser k-meshes, the spin–orbit part in its multicollinear form, which we trust less, differed from the projected form's by a median of 21%, and had the other sign for 6. In the projected form, second variation came within 10% of self-consistent runs for 56 of the 58 of those that had both."}, "notes": ["With so heavy an element, second variation can be a third off a self-consistent result.", "The anisotropy is for 0 K, and includes the dipolar energy. We haven't tested the orbital moments against measurements.", "The remaining notes are on the crystal's structure and ground state.", "r²SCAN puts the magnetic metals Cr, Fe and Co too low in energy beside many of their compounds, so one that has been made can seem unstable, most of all where that element is among its competing phases.", "r²SCAN can give a metal moments that are too large, or that the real one lacks, and can choose the wrong order."], "caution": "The crystal's structure or ground state is in some doubt; see the notes after the results.", "values": {"anisotropy_constant_MJ_per_m3": 0.073, "anisotropy_energy_meV_per_magnetic_atom": 0.021, "easy_axis": "[1 −0.09 0]", "hard_axis": "[1 0.40 0]", "direction_is_clear_of_the_k_point_error": true, "orbital_moments_μB": {"spins along [1 −0.09 0]": {"Fe": 0.083}, "spins along c": {"Fe": 0.064}}}, "structure": {"cell": {"a": 3.358, "b": 18.104, "c": 3.071}, "sites": [["Hf", "4c", 0, 0.0761, 0.25], ["Fe", "4c", 0, 0.7943, 0.25], ["B", "4c", 0, 0.3718, 0.25], ["B", "4c", 0, 0.475, 0.25], ["B", "4c", 0, 0.6791, 0.25]], "relaxed_in": "r²SCAN", "starting_structure": "a calculated one from the Alexandria database"}, "ground_state": {"method": "r²SCAN", "program": "dft", "energy_above_hull_meV_per_atom": 102, "magnetic_order": "antiferromagnetic"}, "notes_on_the_results": {"notes": ["In the calculated order, spins are opposed in half of the Fe–Fe pairs at 2.78 Å and in none at 3.07 Å. The real crystal's pattern can be another.", "Spin–orbit coupling is added to the collinear state by second variation. In r²SCAN the spin moments within atomic spheres are Fe ±2.16 μB.", "The easiest direction is [1 −0.09 0]. Spins along c cost 0.0214 meV per magnetic atom more, and along [1 0.40 0], the hardest, 0.2951. The barrier between the first two is K = 0.073 MJ/m³, to within about 0.033 from the k-points and how they are summed. The order has less symmetry than the crystal, and this is for the domain whose spins are reversed by the shortest step along [1 −1 0] and kept by that along [110].", "In meV per magnetic atom, the energy along c less that along [1 −0.09 0] is made of +0.054 from spin–orbit coupling in second variation with smearing, +0.020 from removing the smearing and −0.052 from the dipolar fields between the atoms (without a sample's shape). Half the change in each element's spin–orbit energy is Hf −0.064, Fe +0.119, B +0.000. That splits what two elements cause together equally between them, and would add up to the first part if second order were exact.", "Orbital moments are means over a site's atoms, projected on orthogonalised (Löwdin) atomic orbitals, in second variation, and positive where parallel to the atom's spin.", "The dipolar part is summed over the spin density of the run without spin–orbit coupling. It leaves out each atom's field on itself, taking an atom to be all the points that lie nearest to it.", "In its projected form, r²SCAN sees the spin density only along the direction that is being tested, so a tilt of the spins away from that direction has no exchange field.", "The finest k-mesh has 1,536 points. The directions' energies are summed on it by tetrahedra, which have no smearing but converge more slowly with the k-mesh. The density, the spin and orbital moments and the elements' shares have a Gaussian smearing of 0.1 eV. The PAW data and the cutoff, of 561 eV, are the defaults of the DFT code.", "The remaining notes are on the crystal's structure and ground state.", "In its magnetic order, a distortion strains the crystal by up to 0.3% and shifts atoms by up to 0.02 Å, which is averaged out in the structure that is given."]}, "run_times": {"this_property": ["r²SCAN single point (20 atoms, 192 k-points, spin-polarised): 17 s on 8 vCPUs (Intel Xeon).", "NumPy and SciPy, dipolar sum over the spin density: 4 s on 8 vCPUs (Intel Xeon).", "r²SCAN single point with force-theorem magnetic anisotropy, continued from the converged state (20 atoms, 192 k-points, 1,536-point k-mesh for the non-self-consistent bands, spin-polarised): 7.1 min on 8 vCPUs (Intel Xeon).", "Together these used 59 vCPU-minutes."]}}